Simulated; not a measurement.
{"formula": "Sc4GeC2Sb", "space_group": "P-6m2", "property": "plasma frequency and Fermi velocity", "method": {"name": "r²SCAN", "program": "The DFT code and BoltzTraP2 26.3.1", "known_error": "In our tests on 28 metals, its plasma frequencies missed the measured ones by 13% in the median and were mostly too high, most of all in the magnets Fe and FeSn, at 1.7 and 2.6 times the measured."}, "notes": ["BoltzTraP2 interpolated the bands from 300 irreducible k-points. The sums over the Fermi surface are at 300 K, without spin–orbit coupling. The plasma frequency is Drude's, unscreened. All electrons are taken to have one mean free path λ, which isn't calculated. Correlations that make electrons heavier are left out."], "values": {"plasma_frequency_eV": 4.69, "rms_fermi_velocity_1e5_m_per_s": 6.75, "resistivity_times_mean_free_path_1e-16_ohm_m2": 18.5, "lowest_plasma_frequency_eV": 0.95, "highest_plasma_frequency_eV": 5.7, "resistivity_times_mean_free_path_along_best_axis_1e-16_ohm_m2": 12.8, "resistivity_times_mean_free_path_along_worst_axis_1e-16_ohm_m2": 181}, "structure": {"cell": {"a": 3.374, "c": 14.063}, "sites": [["Sc", "2g", 0, 0, 0.3278], ["Sc", "2h", "1/3", "2/3", 0.1552], ["Ge", "1a", 0, 0, 0], ["C", "2i", "2/3", "1/3", 0.2454], ["Sb", "1d", "1/3", "2/3", 0.5]], "relaxed_in": "r²SCAN", "starting_structure": "a calculated one from the Open Quantum Materials Database"}, "ground_state": {"method": "r²SCAN", "program": "dft", "energy_above_hull_meV_per_atom": 18, "magnetic_order": "none"}, "notes_on_the_results": {"notes": ["The plasma frequency is 5.70 eV in the ab plane and 0.95 along c, with a root mean square of 4.69. On their own k-mesh, these sums have 0.32 states per eV and atom at the Fermi level.", "The resistivity times λ is 12.8 × 10⁻¹⁶ Ω m² in the ab plane and 181 along c, with a harmonic mean of 18.5."]}, "run_times": {"this_property": ["r²SCAN single point with band energies, 2 runs (8 atoms, 432 k-points): 17 s (bands at 120 k-points) and 18 s (bands at 72 k-points) on 4 vCPUs (AMD EPYC).", "r²SCAN single point with band energies, 3 runs (8 atoms, 432 k-points): from 12 s (bands at 300 k-points) to 15 s (bands at 320 k-points) on 16 vCPUs (AMD EPYC), summing to 41 s.", "BoltzTraP2, band interpolation and Boltzmann transport, 3 runs (8 atoms, 5 bands): from 6 s (300 irreducible k-points) to 8 s (72 irreducible k-points) on 4 vCPUs (AMD EPYC), summing to 21 s.", "Together these used 15 vCPU-minutes."]}}